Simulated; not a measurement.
{"formula": "Sc2IrAl3", "space_group": "P6_3/mmc", "property": "magnetic ordering temperature, exchange couplings and magnons", "method": {"name": "r²SCAN linear response, with a classical Monte Carlo", "program": "The DFT code and UppASD 6.0.2"}, "notes": ["The spins are turned slightly, with all the electrons free to relax, and the energy is mapped on E = −Σ J e·e over pairs of unit vectors, so a positive J favours parallel spins.", "The Curie–Weiss temperature is much rougher than an ordering temperature, and can have the wrong sign where couplings compete.", "A coupling's neighbours are the number of such pairs that an atom of its first site has, on average.", "The values leave out spin–orbit coupling."], "caution": "Some of these results are doubtful; see the notes after them.", "structure": {"cell": {"a": 5.286, "c": 8.45}, "sites": [["Sc", "4f", "1/3", "2/3", 0.0564], ["Ir", "2a", 0, 0, 0], ["Al", "6h", 0.8339, 0.6678, 0.25]], "relaxed_in": "r²SCAN", "starting_structure": "a calculated one from the Open Quantum Materials Database"}, "values": {"curie_temperature_K": 26, "mean_field_temperature_K": 36, "curie_weiss_temperature_K": 36, "model_keeps_the_order": true, "magnon_bandwidth_meV": 219, "mean_spins_with_what_they_induce_μB": {"Sc": 0.14}, "chief_couplings": [{"pair": "Sc–Sc", "distance_Å": 3.2, "neighbours": 3, "J_meV": 0.48}, {"pair": "Sc–Sc", "distance_Å": 3.27, "neighbours": 1, "J_meV": 4.34}, {"pair": "Sc–Sc", "distance_Å": 5.18, "neighbours": 1, "J_meV": -0.52}, {"pair": "Sc–Sc", "distance_Å": 5.21, "neighbours": 6, "J_meV": -0.09}, {"pair": "Sc–Sc", "distance_Å": 6.18, "neighbours": 3, "J_meV": 0.52}, {"pair": "Sc–Sc", "distance_Å": 6.22, "neighbours": 6, "J_meV": -0.16}, {"pair": "Sc–Sc", "distance_Å": 7.42, "neighbours": 6, "J_meV": 0.23}]}, "ground_state": {"method": "r²SCAN", "program": "dft", "energy_above_hull_meV_per_atom": 0, "magnetic_order": "ferromagnetic", "kind_of_order_is_decided_in_this_method": false}, "notes_on_the_results": {"notes": ["No d or f shell in it has a moment of over 0.25 μB, so the model takes the atoms with the largest moments for its spins. Such moments needn't act as rigid spins, so its temperatures may be far off.", "In this calculation it is a metal.", "All of one atom's couplings add up to: Sc +9.40 meV. The model fades them out between 12 and 24 Å, and each sum is of the faded ones, though the chief couplings are given whole.", "In the model this order is stable against every small turn, so no spiral, canting or other order lies lower.", "Moments this small change their size as they turn, which the model leaves out, so the temperatures may be wrong by a factor of two or more.", "The magnons are from linear spin-wave theory without anisotropy, and the stiffness D of ħω = Dq² is 902 meV Å², the geometric mean of three principal values that run from 810 to 1100. That is an exchange stiffness A of 0.97 pJ/m. But the long waves depend too much on distant couplings for that to be given as a value. The higher magnons would be broadened by the electrons' spin flips. The model holds these small moments at a fixed size, so its magnons may be far off.", "The response is on a k-mesh of 600 points, with a smearing of 0.1 eV.", "A metal's distant couplings converge slowly. In our test on 142 metals of up to 16 atoms, by the force theorem, a k-mesh 1.5 times as fine, with the couplings faded out by 36 Å, changed the mean-field temperature by a median 1%. It changed those stiffnesses and magnon speeds that we would give as values by a median 3%, and one in ten by over 14%, and it reversed the order's stability against small turns in 9 of the metals.", "The remaining notes are on the crystal's structure and ground state.", "The magnetic order is undecided, since the lowest states are too close to rank with confidence. DFT often gives a metal weak moments that the real one lacks, so this one's may not be real."]}, "run_times": {"this_property": ["r²SCAN single point (12 atoms, 100 k-points, spin-polarised, light settings): 11 s on 4 vCPUs (AMD EPYC).", "r²SCAN single point with exchange couplings (12 atoms, 600 k-points, spin-polarised): 24 min on 8 vCPUs (Intel Xeon).", "UppASD, classical Heisenberg Monte Carlo temperature scan with the model's ground state and spin waves (4 spins and 2,246 couplings per cell, supercells of some thousands of spins): 7.3 min on 2 vCPUs (AMD EPYC).", "Together these used 3.4 vCPU-hours."]}}